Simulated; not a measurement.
{"formula": "V6Mn5Ga", "space_group": "Immm", "property": "magnetic ground state among collinear orders", "method": {"name": "r²SCAN", "program": "dft", "known_error": "On metals of V to Ni other than oxides and halides in our tests, it told rightly whether a magnet has a net moment or is an antiferromagnet in 82 of 96, made strong magnets' net moments 14% too large on average, and gave moments to 13 of 22 that have no magnetic order. Its competing phases and elements may have used any of our builds. Put on one zero, their energies agreed within 0.13 meV per atom in nine of ten, but about one magnetic run in fifty ended in another state."}, "notes": ["The moments are spins alone, and a site's is that within a sphere whose radius is about 0.4 of its atom's shortest bond.", "A label such as V1 counts that element's sites, in the structure's order.", "The polarisation is averaged over about 0.1 eV.", "Moments that are too large can reverse the polarisation's sign, as they do in iron.", "In our tests r²SCAN made most magnetic metals' net moments too large, a few by over half. A weak moment can be several times too large, and even a large one may not be real.", "r²SCAN's large moments on V made several metals' volumes over 5% too large in our tests."], "caution": "Some of these results are doubtful; see the notes after them.", "values": {"magnetic_order": "ferrimagnetic", "kind_of_order_is_decided_in_this_method": true, "net_moment_μB_per_formula_unit": 0.47, "magnetisation_T": 0.033, "site_moments_μB": {"V1": 1.92, "V2": 2.0, "Mn1": -2.68, "Mn2": -2.82, "Mn3": -2.82}, "spin_polarisation_at_fermi_level_percent": 33, "list_of_orders": [{"order": "the ground state's order (spins opposed in all of the Mn1–V1 pairs at 2.57 Å and all of the Mn2–V2 pairs at 2.59 Å)", "energy_meV_per_magnetic_atom": 0}, {"order": "spins opposed in all of the Mn1–V1 pairs at 2.57 Å and 2/3 of the Mn2–V2 pairs at 2.59 Å", "energy_meV_per_magnetic_atom": 160}, {"order": "no moments", "energy_meV_per_magnetic_atom": 246}]}, "structure": {"cell": {"a": 4.239, "b": 6.026, "c": 12.755}, "sites": [["V", "4g", 0, 0.2403, 0], ["V", "8l", 0, 0.2536, 0.3315], ["Mn", "2b", 0, 0.5, 0.5], ["Mn", "4i", 0, 0, 0.1678], ["Mn", "4j", 0.5, 0, 0.3358], ["Ga", "2c", 0.5, 0.5, 0]], "relaxed_in": "r²SCAN", "starting_structure": "a calculated one from the Alexandria database"}, "ground_state": {"method": "r²SCAN", "program": "dft", "energy_above_hull_meV_per_atom": 47}, "notes_on_the_results": {"notes": ["By their coarse meshes of k-points, the list's energies can be several meV off.", "Spins are opposed in all of the Mn1–V1 pairs at 2.57 Å and in all of the Mn2–V1 pairs at 2.58 Å.", "This is the lowest state found from 92 collinear starts. The list's distances and energies, per V or Mn atom, are from rougher runs with fewer k-points, on the structure relaxed from parallel spins. Some spins of a parallel start turned over by themselves, so there is no relaxed parallel state to compare with."]}}